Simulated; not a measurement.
{"film": "Mo5Si3", "face": "Mo₅Si₃(110)", "precursor": "Mo(PF3)6", "co_reactants": ["SiHCl3", "H2"], "about": "A calculated cycle of thermal atomic layer deposition (ALD), in growth on one face of the film itself, so it says nothing of nucleation on another material. Its values are calculated, and use a measurement only where they say so. The precursor and the process may never have been tried, and volatility wasn't calculated. * marks an adsorbed species, (g) a gas and (s) a solid. Formulas show which atoms are joined, and no multiple bonds.", "caveat": "In rev-vdW-DF2's tests of this slab with Cl, CO and an adatom, a finer k-mesh than the energies' moved an energy of adsorption by up to 0.01 eV (0.7%), a wider cell (where the site was the same) by 0.010 eV (0.5%), and more held layers by 0.11 eV (5.8%), where the percentages are of those energies' mean size.", "conditions": "Mo(PF3)6 at 10 Pa for 2 s, then SiHCl3 at 100 Pa for 10 s, then H2 at 100 Pa for 10 s, each followed by 5 s in vacuum.", "method": {"slab": "The slab was cut from the crystal at rev-vdW-DF2's lattice (a = 9.661, c = 4.905 Å), and is 6.8 Å thick, with its lowest 39% of atoms held and Si outermost. In rev-vdW-DF2 it had the lowest surface energy of 18 endings of 3 low-index faces that aren't polar, each in its smallest cell, at chemical potentials midway between those of the film's equilibria with its two neighbouring solids.", "dft": "Plane-wave PAW DFT in our DFT code. Each adsorbed fragment and each step was calculated alone on a slab about 11 to 14 Å wide. Learned potentials proposed poses and paths, and rev-vdW-DF2 gave the structures and the adsorbates' harmonic vibrations. r²SCAN+rVV10, optB88-vdW and RPBE are single points on those. optB88-vdW is close kin to rev-vdW-DF2, so their agreement shows little. RPBE has no dispersion, and can leave a molecule unbound on those structures, which acts as a false barrier to its landing, so its kinetics means little for bulky precursors.", "network": "The steps were listed by rule: the loss of each ligand, the scissions of small fragments, chosen transfers of H and of ligands, and the ways to volatile products. A step outside that list may be faster. A metal complex or silane that any of our cycles doses is taken only in the pose in which it lands, even where a step makes it on the face. Some have a form that is lower by 0.2 to about 2 eV, so such a step can be far too slow.", "rates": "Harmonic transition-state theory, on the adsorbates' own modes less a saddle's lowest, with those under 50 cm⁻¹ raised to that, and ideal gases with their full entropy. There's no tunnelling, and equivalent paths count once. Diffusion and a molecule's landing in its adsorbed state are assumed to have no barrier. An atom joins or leaves a solid, with no barrier, as a bare adatom. On a flat face a lone one usually lies well above the solid, so the last ligand may leave more easily at a real step or island. A metal atom can also do so with one of the face's O, as at a kink, and in a further run with one halogen. Either can give etching, which may or may not be real. Where DFT's layers of a compound film's own elements, or of Al or Zn, gather into islands, atoms also pass straight between those and the solids, which can speed etching as well as growth, though a step's values are a lone adatom's. Other atoms first have to leave theirs.", "simulation": "Our own mean-field rate equations, with 15 sites a nm² and nothing fitted to measurements, ran from the clean face for up to 100 cycles. Residues can go on building up for thousands, so even a growth that isn't marked as still changing may later fall, or stop. By-products never return, one with a metal, Si or B but no C or H leaves no faster than its vapour pressure in that functional allows (where it isn't also a reactant, and the calculated solids and 100 Pa of O2 can make it up; RPBE's is often many powers of ten above the others', and can give false etching), and the face keeps its structure. In a cycle, residues stay on top and block the face, and a solid that their chemical potentials favour is only noted. The precursor was also run by itself, on the steps that all its cycles on this face share, and once more with its metal's carbides, nitrides, oxides and phosphides free to grow and one atomic layer of the film within reach. Any carbon of its own can also become graphite, with no barrier, in a third such run, and in no other. In those three its own O, and its N except on a nitride, are crowded as its other fragments are. No other solid has a surface of its own, so the model can miss the growth of an oxide that ends a real window. The cycles ended sooner only where they repeated exactly, or were very slow to integrate. Any others are marked as still changing if their deposit varied by over 5% plus 0.005 atoms a nm² in the last 30, unless they swing. A swing's mean can depend on the time steps. The metal and each calculated compound of the film's two elements can grow, with no barrier to nucleation or to mixing, though a bare metal atom reaches a compound only through its pure solid, and one atomic layer of the earlier film can react in each cycle, or in the whole of a reactant's run by itself. Many windows rest on that depth. Si or B that nothing takes up stays adsorbed, so its dose limits itself by assumption. Bare foreign adatoms that are under 1e-20 a site name no solid, unless the face also holds islands of them, or bare carbon chains.", "crowding": "A fragment's binding weakens as in DFT's layers of it, or of one with the same two or more atoms other than H, and steeply beyond the densest, which a small cell can make too sharp for a large ligand. Any other, and NH3, is raised by the layer's spreading pressure times its van der Waals footprint, and if it's volatile by at most its binding. Any attraction in DFT's layers is left out, unless single atoms gather into islands. A gas with a calculated vapour pressure counts as volatile above 1e-4 Pa, a sharp switch that can itself start or stop the growth. Only this cycle's own layers lend their curves, so another cycle on this face may crowd the same fragment differently. A molecule that may lie on top of the layer takes almost no room, so one that evaporates slowly can pile up past a layer. A metal complex's saddle is raised as its reactants are, and any other by the mean of its two sides. There are no hydrogen bonds between unlike species, so NH3 and H2O are hindered too much. In 5678 of our rev-vdW-DF2 calculations of a fragment or a saddle in a layer of another, made after this rule was chosen, the mean rise was 0.52 eV, and 0.80 eV by this rule, whose mean error was 0.50 eV (77% of the rises' mean size). 40% of those layers were of O, CO, Cl or F, and 75% on pure metals. A full layer can jam, since a step's products need their whole size in it, which can give a false lack of growth. Growth can be very sensitive to those sizes: making one residue 7% smaller cut one cycle's a hundredfold, and giving fragments that differ only in H their own sizes, in place of one, moved some onsets by over 200 K, in several functionals alike. The model also assumes that H crowds only H, that bare metal atoms crowd only each other, that a co-reactant's own O, N, halogen, Si, B, Al or Zn species crowd only each other (but for O beside a halide or oxide precursor), and that all the rest crowd each other. In DFT's layers those groups do crowd each other. The assumption stands in for a real layer's defects and for reactions on top of it, so the groups' amounts can add up to more than a real face holds. One further run has a single group."}, "checks_against_measurements": ["This model missed our pass mark against published processes (70% of each outcome right, and temperatures within 50 K, better than guessing their median and 75% in order). So did an earlier version, whose cases guided its changes. It ran at its own doses, on flat faces, and is fitted to no case, but wasn't built blind to any. Growth counted, self-limited or not, at any temperature that the paper tried, unless one foreign solid stayed favoured. The figures are rev-vdW-DF2's. Its new cases are too few for a pass. Of 6 processes that grew the metal, it grew it in 3, but all of those are just old cases with one more dose. In 6 that grew an oxide or a nitride, it grew no metal, but nothing else either. For 7 precursors, its temperatures of decomposition were a mean 219 K from the published ones (42% of the absolute temperature; +162 K with its sign), or 120 K (23%; +40 K) if their carbon can become graphite, against 85 K for guessing their median. Many of the published ones are only upper bounds, and one is disputed. On the old cases, which are no test of the changes, it grew the metal in 19 of the 24 that did (RPBE in 4, and rev-vdW-DF2 in 2 if every adsorbate crowds every other), and wrongly in 3 of the 11 that didn't. It was off by 78 K (16%; +58 K) in 18 lowest reported temperatures of growth, against 47 K for guessing, and by 267 K (50%; +255 K) in 8 of decomposition, or 126 K (24%; +37 K) with graphite, against 86 K. Temperatures outside 50 to 650 °C count as those ends, and without graphite 9 of the 15 precursors didn't decompose below 650 °C. Most of the processes that grew the metal burn the ligands of Ru, Rh or Ir, and none confirms the model's growth from a chloride, or of a silicide or an aluminide.", "The model also missed our pass mark on published processes for Co, Cu, Ni, Pt, W and four nitrides, with no silicide or aluminide among them. They were listed beforehand, but the model was then changed after runs on closely related cycles, and a few weren't calculated. In rev-vdW-DF2 it grew the metal in 13 of 15 that did (7 if every adsorbate crowds every other, and 4 in RPBE), though two of those were only a Cu precursor's own decomposition. The count stayed at 13 until more of nitrogen's steps were added, which made it 14, but that came after these results had been seen, so the gain is no test. It grew the metal in just 2 of 12 more that had been set aside as poorer tests. It grew a conducting nitride in 2 of 10 that did, and only from 450 °C. Of 28 that gave an oxide, another nitride or nothing, it wrongly grew the conductor in 11 (4 with that crowding), and nothing in 14. With O₂ or O₃ as the only co-reactant, all 12 processes of Co, Cu, Ni and W really gave oxides, but it gave the metal in 7. It was off by a mean 122 K (23% of the absolute temperature; +89 K with its sign) in 11 lowest reported temperatures of growth, most of all on the nitrides, against 79 K for guessing their median. In 11 temperatures of decomposition, many only bounds and none on Cu or Ni, it was off by 264 K (51%; +264 K), or 135 K (26%; +84 K) with graphite, against 66 K. Those figures count as 650 °C the 2 that didn't grow below that, and the 7 that didn't decompose (1 with graphite).", "Against the tabulated enthalpies of 26 whole reactions of 12 precursors (halides, carbonyls and RuO₄), for each molecule of precursor, the mean absolute error was 1.57 eV (47% of the mean size) in rev-vdW-DF2, 1.59 (47%) in r²SCAN+rVV10, 1.94 (57%) in optB88-vdW and 1.76 (52%) in RPBE. Every one was too far uphill in every method, so the methods' spread doesn't show this error. VASP repeated three of them in all but RPBE, and was a further 0.05 to 0.36 eV uphill (2% to 13% of the error). In rev-vdW-DF2, 93 differences between them of over 0.3 eV (5.1 on average) were 15% off, and 95% had the right sign. So rev-vdW-DF2 missed our pass mark (0.5 eV and 15%). For 3 that burn two precursors' ligands, the mean absolute error was 5.53 eV (8.9% of the mean size) in rev-vdW-DF2, 4.46 (7.1%) in r²SCAN+rVV10, 5.67 (9.1%) in optB88-vdW and 4.88 (7.8%) in RPBE. So rev-vdW-DF2 missed our pass mark (the same).", "Against 15 barriers of small molecules on Ru, Rh, Ir and NiAl, derived from measurements (three are those of functionals that match molecular beams, one of them RPBE), the mean absolute error was 0.41 eV (46% of the mean size) in rev-vdW-DF2, 0.50 (55%) in r²SCAN+rVV10, 0.35 (39%) in optB88-vdW and 0.16 (18%) in RPBE. On average rev-vdW-DF2 put the 7 from the gas 0.56 eV (77%) too low, the 5 splittings on the surface 0.29 eV (31%) too low and the 3 recombinations 0.28 eV (22%) too high. In rev-vdW-DF2, 29 differences between them of over 0.2 eV (0.87 on average) were 58% off, and 86% had the right sign. So rev-vdW-DF2 missed our pass mark (0.2 eV and 25%, with differences under 50% off and 85% right in sign). RPBE met it. Trends between faces are barely tested. No measured case had a halogen, a precursor or a large ligand, or was on Mo or a silicide.", "Against 9 binding energies of H, O and small molecules on Ru, Rh and Ir, derived from measurements, the mean absolute error was 0.33 eV (29% of the mean size) in rev-vdW-DF2, 0.49 (43%) in r²SCAN+rVV10, 0.33 (29%) in optB88-vdW and 0.29 (25%) in RPBE. In rev-vdW-DF2, all of them were too strong. RPBE's error is mostly that of NH₃ and two alkanes, which it binds too weakly or not at all. In rev-vdW-DF2, 7 differences between them of over 0.2 eV (0.61 on average) were 25% off, and 100% had the right sign. So rev-vdW-DF2 missed our pass mark (0.2 eV and 25%, with differences under 50% off and 85% right in sign). Trends between faces are barely tested. No measured case had a halogen, a precursor or a large ligand, or was on Mo or a compound."], "this_network": {"fragments": 63, "steps": {"with a saddle": 71, "with no saddle on their lowest proposed path": 2, "with an estimated top": 1, "dropped, since a fragment of theirs falls apart by itself": 2, "left out for want of a value": 1}, "layers": 11, "left_out": ["Mo(PF3)3* → Mo(PF3)2* + PF3*"]}, "how_steps_are_given": "Each functional's list is the reaction energy and the barrier (electronic, in eV), and log10 of the rate constant per second at 200, 300 and 400 °C. All are for the bare face, and count from reactants that lie apart, so crowding changes them. A rate is the constant times each reactant's coverage, and a landing's is for one site at its dose's pressure. The bonds and the prefactor are rev-vdW-DF2's, and the prefactor goes with the electronic barrier at 300 °C. The lists of fastest steps rank only scissions, chosen transfers and desorption, and not additions or most other reverse steps, which may be faster.", "cycle": {"no_result": "The steps that have a value don't close into a cycle that gives only the film and gases."}, "competing_reactions": {"fastest_steps_of_each_reactant_and_ligand": {"Mo(PF3)6*": [{"step": "Mo(PF3)6* → Mo(PF3)6(g)", "rev-vdW-DF2": [0.48, 0.48, 13.0, 13.1, 13.1], "r²SCAN+rVV10": [0.59, 0.59, 12.0, 12.9, 13.1], "optB88-vdW": [0.69, 0.69, 11.0, 12.0, 12.8], "RPBE": [-0.26, 0.0, 13.0, 13.1, 13.1], "log10_prefactor": 17.3}, {"step": "Mo(PF3)6* → Mo(PF3)5* + PF3*", "rev-vdW-DF2": [-0.85, 1.34, -0.8, 1.7, 3.4], "r²SCAN+rVV10": [-1.07, 1.42, -1.6, 1.0, 2.9], "optB88-vdW": [-0.8, 1.23, 0.4, 2.7, 4.3], "RPBE": [0.47, 1.61, -3.6, -0.6, 1.4], "bonds_at_the_saddle": "Mo–P 3.77 Å", "log10_prefactor": 13.5}], "SiHCl3*": [{"step": "SiHCl3* → SiHCl3(g)", "rev-vdW-DF2": [0.38, 0.38, 12.2, 12.8, 13.1], "r²SCAN+rVV10": [0.41, 0.41, 12.0, 12.6, 12.9], "optB88-vdW": [0.47, 0.47, 11.3, 12.0, 12.5], "RPBE": [-0.36, 0.0, 13.0, 13.1, 13.1], "log10_prefactor": 16.1}, {"step": "SiHCl3* → SiCl3* + H*", "rev-vdW-DF2": [-1.29, 0.08, 11.5, 11.7, 11.7], "r²SCAN+rVV10": [-1.29, 0.06, 11.7, 11.8, 11.8], "optB88-vdW": [-1.19, 0.11, 11.2, 11.4, 11.5], "RPBE": [-0.89, 0.22, 10.0, 10.4, 10.6], "bonds_at_the_saddle": "Si–H 1.55 Å", "log10_prefactor": 12.3}, {"step": "SiHCl3* → SiHCl2* + Cl*", "rev-vdW-DF2": [-2.0, 0.32, 8.6, 9.2, 9.6], "r²SCAN+rVV10": [-2.05, 0.39, 7.9, 8.6, 9.1], "optB88-vdW": [-1.91, 0.4, 7.8, 8.5, 9.0], "RPBE": [-1.6, 0.69, 4.7, 5.9, 6.8], "bonds_at_the_saddle": "Si–Cl 2.28 Å", "log10_prefactor": 12.0}], "H2*": [{"step": "H2* → H2(g)", "rev-vdW-DF2": [0.06, 0.06, 11.4, 11.4, 11.3], "r²SCAN+rVV10": [0.05, 0.05, 11.5, 11.4, 11.4], "optB88-vdW": [0.07, 0.07, 11.3, 11.2, 11.2], "RPBE": [-0.01, 0.0, 12.2, 12.0, 11.8], "log10_prefactor": 11.9}, {"step": "H2* → 2 H*", "note": "Its top is the highest of several saddles.", "rev-vdW-DF2": [-1.01, 0.17, 9.3, 9.6, 9.8], "r²SCAN+rVV10": [-1.17, 0.12, 9.8, 10.1, 10.2], "optB88-vdW": [-0.96, 0.18, 9.2, 9.5, 9.8], "RPBE": [-0.86, 0.25, 8.5, 8.9, 9.2], "bonds_at_the_saddle": "H–H 0.76 Å", "log10_prefactor": 11.1}], "PF3*": [{"step": "PF3* → PF3(g)", "rev-vdW-DF2": [1.23, 1.23, 4.4, 6.5, 7.9], "r²SCAN+rVV10": [1.5, 1.5, 1.5, 4.1, 5.9], "optB88-vdW": [1.23, 1.23, 4.4, 6.4, 7.9], "RPBE": [0.61, 0.61, 11.0, 12.0, 12.6], "log10_prefactor": 17.3}, {"step": "PF3* → PF2* + F*", "rev-vdW-DF2": [-1.05, 0.84, 3.8, 5.3, 6.4], "r²SCAN+rVV10": [-1.02, 0.93, 2.8, 4.5, 5.7], "optB88-vdW": [-1.05, 0.88, 3.4, 5.0, 6.1], "RPBE": [-1.06, 0.87, 3.5, 5.0, 6.2], "bonds_at_the_saddle": "P–F 1.93 Å", "log10_prefactor": 12.7}]}, "by_thermodynamics": {"about": "Each reactant's most favourable overall reaction by itself or with the film, whatever its rate, among the calculated solids and this network's gases, by rev-vdW-DF2's free energy at 300 °C.", "Mo(PF3)6": {"reaction": "17/8 Mo5Si3(s) + Mo(PF3)6(g) → 15/8 Mo3Si(s) + 6 MoP(s) + 9/2 SiF4(g)", "electronic energy, and free energy at 200, 300 and 400 °C with each gas at 1 bar, in eV": {"rev-vdW-DF2": [-16.1, -18.45, -18.89, -19.32], "r²SCAN+rVV10": [-16.38, -18.72, -19.16, -19.6], "optB88-vdW": [-16.5, -18.85, -19.29, -19.72], "RPBE": [-15.41, -17.76, -18.2, -18.63]}, "agreement": "The functionals agree on the sign at 300 °C, where they differ by up to 1.09 eV, or 6% of its mean size."}, "SiHCl3": {"reaction": "0.03571 Mo5Si3(s) + SiHCl3(g) → 0.1786 MoSi2(s) + 3/4 SiCl4(g) + 1/2 H2(g)", "electronic energy, and free energy at 200, 300 and 400 °C with each gas at 1 bar, in eV": {"rev-vdW-DF2": [-0.14, -0.2, -0.21, -0.22], "r²SCAN+rVV10": [-0.15, -0.21, -0.22, -0.23], "optB88-vdW": [-0.09, -0.15, -0.16, -0.17], "RPBE": [-0.06, -0.12, -0.13, -0.14]}, "agreement": "The functionals agree on the sign at 300 °C, where they differ by up to 0.09 eV, or 50% of its mean size."}, "H2": "none"}, "decomposition_in_the_gas": {"method": "Single points in Gaussian bases in our DFT code, on PBE0-D3(BJ) structures, for the single steps that a search with the learned potential OrbMol-v2 found likeliest. Saddles have transition-state theory's rates, and bonds that break without one a ceiling, from rejoining at every collision. The rates are for 10 Pa of the vapour in 100 Pa of N2, and are forward ones alone, so less is lost where the products rejoin. Surfaces, chains and routes of several steps aren't counted, and can be far faster. Against 5 measured rates of silanes' and aluminium alkyls' eliminations at high pressure, the rates were off by a mean factor of 18.1 in ωB97M-V, 19.8 in PBE0-D3(BJ) and 86.0 in r²SCAN-D4. As free-energy barriers, in ωB97M-V, 8 differences between them of over 0.2 eV (0.68 on average) were 29% off, and 100% had the right sign. So ωB97M-V missed our pass mark (tenfold, with differences under 50% off and 85% right in sign). No transition metal's rate was checked, nor the slowing at low pressure. These rates aren't in the simulation.", "Mo(PF3)6": {"fastest_at_400_°C": "Mo(PF3)6 → Mo(PF3)5 + PF3", "log10 of a ceiling on the calculated channels' forward rate per second at 200, 300 and 400 °C": {"ωB97M-V": [0.9, 4.5, 6.5], "PBE0-D3(BJ)": [0.1, 3.7, 6.2], "r²SCAN-D4": [0.7, 4.3, 6.5], "ωB97M(2)": [-0.1, 3.6, 6.1]}}, "SiHCl3": {"fastest_at_400_°C": "SiHCl3 → SiCl2 + HCl", "log10 of the calculated channels' forward rate per second at 200, 300 and 400 °C": {"ωB97M-V": [-18.0, -12.5, -8.6], "PBE0-D3(BJ)": [-16.2, -11.0, -7.4], "r²SCAN-D4": [-15.6, -10.5, -7.0], "ωB97M(2)": [-18.8, -13.1, -9.2], "CCSD(T)": [-18.4, -12.8, -8.9]}}, "H2": {"fastest_at_400_°C": "H2 → 2 H", "log10 of a ceiling on the calculated channels' forward rate per second at 200, 300 and 400 °C": {"ωB97M-V": [-39.8, -31.6, -25.8], "PBE0-D3(BJ)": [-38.0, -30.1, -24.5], "r²SCAN-D4": [-39.4, -31.3, -25.6], "ωB97M(2)": [-39.8, -31.6, -25.8], "CCSD(T)": [-40.2, -31.9, -26.1]}}}}, "simulated_growth": {"no_result": "Whether it grows is unknown, since a step or a species that a cycle may need has no value."}}